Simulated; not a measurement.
{"formula": "Sc2IO6", "space_group": "P4_2/mnm", "property": "relaxed structure and formation energy", "method": {"name": "r²SCAN", "program": "our DFT code", "known_error": "On oxides and halides in our tests, it missed measured formation enthalpies by 0.07 eV per atom and volumes by 1% on average. Its competing phases and elements may have used any of our builds. Put on one zero, their energies agreed within 0.13 meV per atom in nine of ten, but about one magnetic run in fifty ended in another state."}, "notes": ["A learned potential took the relaxation's first steps, and DFT finished it. No distortion of lower symmetry was looked for, except any that an order of spins or orbitals brings, so the crystal may be unstable against one.", "The values with spin–orbit coupling rest on a further run, with no atom moved. All the others leave it out. In our tests on six compounds, our DFT code and VASP differed by 0.01 eV per atom on average in the coupling's effect on the formation energy.", "The hull is built from a list of measured and predicted phases of these elements, in the same method. Most of those were relaxed by a learned potential and then loosely by DFT, which in a few left the potential's cell as it was.", "In our tests the cohesive energies of 22 transition metals missed by 0.4 eV per atom on average, and a compound carries its elements' errors in proportion.", "The states at the Fermi level are averaged over about 0.1 eV.", "A label such as O1 counts that element's sites, in the structure's order.", "Our list of phases has no other structure of this formula, so none was compared."], "values": {"formation_energy_eV_per_atom": -2.198, "energy_above_hull_meV_per_atom": 71, "cohesive_energy_eV_per_atom": 5.13, "band_gap_eV": 0.0, "states_at_fermi_level_per_eV_per_atom": 0.33, "unenhanced_sommerfeld_coefficient_mJ_per_K2_per_mol_of_atoms": 0.77, "density_g_per_cm3": 4.74, "volume_Å3_per_atom": 12.17, "magnetic_order": "none", "formation_energy_with_spin_orbit_eV_per_atom": -2.188, "band_gap_with_spin_orbit_eV": 0.0, "states_at_fermi_level_with_spin_orbit_per_eV_per_atom": 0.33, "dimensions_of_bonding": 3, "is_polar": false, "nearest_neighbours_Å": {"I–O": 1.99, "Sc–O": 2.1}, "neighbours": {"Sc": "6 O (2 at 2.10, 2 at 2.11 and 2 at 2.12 Å) [ScO₆ octahedron, angles 75 to 102°]", "I": "6 O at 1.99 Å [IO₆ octahedron, angles 81 to 99°]", "O1": "1 I at 1.99 Å and 2 Sc at 2.11 Å", "O2": "1 I at 1.99 Å and 2 Sc at 2.10 and 2.12 Å"}, "shortest_distances_of_other_pairs_Å": {"Sc–Sc": 3.19}, "lowest_mixture_of_other_formulas": [{"formula": "Sc(IO3)3", "space_group": "R-3", "share_of_atoms": 0.481, "formation_energy_eV_per_atom": -1.002, "structure_is_from": "the Materials Project"}, {"formula": "Sc2O3", "space_group": "Ia-3", "share_of_atoms": 0.463, "formation_energy_eV_per_atom": -3.857, "structure_is_from": "the Materials Project"}, {"formula": "O2", "space_group": "C2/m", "share_of_atoms": 0.056, "formation_energy_eV_per_atom": -0.028, "structure_is_from": "the Materials Project"}], "energy_above_that_mixture_meV_per_atom": 71}, "structure": {"cell": {"a": 4.782, "c": 9.585}, "sites": [["Sc", "4e", 0, 0, 0.3336], ["I", "2a", 0, 0, 0], ["O", "4f", 0.2947, 0.2947, 0], ["O", "8j", 0.3096, 0.3096, 0.3417]], "relaxed_in": "r²SCAN", "before_relaxation": {"source": "a calculated one from the Alexandria database", "space_group": "P4_2/mnm", "cell": {"a": 4.831, "c": 9.662}, "sites": [["Sc", "4e", 0, 0, 0.3338], ["I", "2a", 0, 0, 0], ["O", "4f", 0.2956, 0.2956, 0], ["O", "8j", 0.3098, 0.3098, 0.3411]]}}, "notes_on_the_results": {"notes": ["Through its 6 O, Sc shares edges with 1 Sc and 1 I, and corners with 4 Sc (Sc–O–Sc 125°) and 4 I. Through its 6 O, I shares edges with 2 Sc, and corners with 8 Sc.", "The formation energy is relative to hcp Sc (ferromagnetic in r²SCAN, unlike the real metal; the moments lower that metal by about 40 meV per Sc atom), solid I₂ and O₂ molecules.", "No lower state came from starting with parallel or opposed spins."]}, "run_times": {"relaxation_and_ground_state": ["The learned potential PET-MAD, first guess at the structure, which DFT may not use (18 atoms): 10 s on 4 vCPUs (Intel Xeon).", "Our DFT code, r²SCAN single point, 11 runs (18 atoms): from 11 s (100 k-points, light settings) to 44 s (100 k-points, spin-polarised, light settings) on 4 vCPUs (Intel Xeon), summing to 4.9 min.", "Our DFT code, r²SCAN single point (18 atoms, 100 k-points, spin-polarised, light settings): 16 s on 16 vCPUs (Intel Xeon).", "Our DFT code, r²SCAN relaxation (18 atoms, 192 k-points, 6 steps): 18 s on 16 vCPUs (Intel Xeon).", "Our DFT code, r²SCAN single point with band energies (18 atoms, 192 k-points, bands at 121 k-points): 13 s on 16 vCPUs (Intel Xeon).", "Our DFT code, r²SCAN single point with density of states (18 atoms, 108 k-points, 864-point k-mesh for the density of states): 8 s on 16 vCPUs (Intel Xeon).", "Our DFT code, r²SCAN+SOC single point with density of states (18 atoms, 108 k-points, 864-point k-mesh for the density of states): 45 s on 16 vCPUs (Intel Xeon).", "Together these used 47 vCPU-minutes."]}}